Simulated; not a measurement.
{"formula": "Sc2CoAl4Si2", "space_group": "I4/mmm", "property": "phonon-limited electrical resistivity", "method": {"name": "Harmonic phonons and their coupling to the electrons by linear response in r²SCAN, without spin–orbit coupling, and then the Boltzmann equation, whose result our own script scales to the converged plasma energy", "program": "dft", "known_error": "In our tests it gave 0.35 to 1.6 times the measured resistivities of 37 compounds, and typically 0.85 times."}, "notes": ["The mesh of phonons stands for a supercell 12 Å wide. The electrons' smearing of 0.4 eV, with which the phonons were calculated, can hide a weak charge-density wave. For the sums over the Fermi surface, the phonons and their coupling were interpolated onto a much denser mesh.", "The resistivity that is given without an axis is the inverse of the conductivity's mean over directions, the mean free path is a mean too, and the plasma energy a root mean square.", "In our tests on 20 superconductors, λ in r²SCAN was typically 1.5 times the value inferred from experiment."], "values": {"resistivity_300K_microohm_cm": 20, "resistivity_by_axis_300K_microohm_cm": {"a": 16, "c": 45}, "resistivity_rise_300K_percent_per_K": 0.4, "resistivity_77K_microohm_cm": 1.7, "resistivity_of_8nm_wire_along_best_of_three_axes_300K_microohm_cm": 34, "current_weighted_mean_free_path_300K_nm": 14, "drude_lifetime_300K_fs": 26, "electronic_thermal_conductivity_by_wiedemann_franz_300K_W_per_m_K": 36, "plasma_energy_eV": 3.0, "plasma_energy_by_axis_eV": {"a": 3.5, "c": 2.0}, "root_mean_square_fermi_speed_1e6_m_per_s": 0.51, "states_of_both_spins_at_fermi_level_per_eV_per_atom": 0.22, "electron_phonon_coupling_lambda": 0.16, "transport_electron_phonon_coupling": 0.18, "phonon_energy_below_which_half_of_the_transport_coupling_lies_meV": 26, "phonon_energy_below_which_half_of_the_resistivity_at_77K_lies_meV": 23}, "structure": {"cell": {"a": 3.982, "c": 18.627}, "sites": [["Sc", "4e", 0, 0, 0.1857], ["Co", "2a", 0, 0, 0], ["Al", "8g", 0, 0.5, 0.0694], ["Si", "4e", 0, 0, 0.333]], "relaxed_in": "r²SCAN", "starting_structure": "a calculated one, made by putting other elements into a structure from the Materials Project or the Crystallography Open Database and relaxing it with the learned potential PET-OMat"}, "ground_state": {"method": "r²SCAN", "program": "dft", "energy_above_hull_meV_per_atom": 0, "magnetic_order": "none"}, "notes_on_the_results": {"notes": ["In μΩ cm, the resistivity is 1207 times the transport coupling, λ_tr, over the square of the plasma energy in eV, times 0.90 for how fully 300 K excites the phonons, and times 0.98 for the rest: the current favours the states that scatter least, and the bands change within kT of the Fermi level. The rise with temperature and the value at 77 K are by Ziman's formula, which at 77 K lay 10 to 80% above the full Boltzmann equation in our tests.", "The wire is a square one along a, the best of three directions at right angles, whose walls scatter every electron diffusely. Wires in other directions may differ: in our two tests on cubic metals, they gave up to 7% more in NiAl, and about twice as much in ReO₃.", "The mean free path isn't scaled to the converged plasma energy, and its convergence with the mesh for the Fermi surface wasn't checked. With an eighth of the points on the mesh for the Fermi surface, the resistivity comes out 7% higher, and changes by up to 9% along single directions, and the wire's differs by 1%. That is usually mostly the coarser mesh's own error, and no error bar. The full mesh's density of states is within 3% of the converged one. The phonons' own mesh wasn't refined. The phonons were calculated directly at none of the wavevectors that would double the primitive cell, so an instability there could be missed."]}, "run_times": {"this_property": ["r²SCAN single point, 2 runs (9 atoms): 5 s (64 k-points) and 6 s (675 k-points) on 4 vCPUs.", "r²SCAN relaxation (9 atoms, 256 k-points, 3 steps): 14 s on 4 vCPUs (Intel Xeon Platinum 8488C).", "r²SCAN DFPT electron–phonon coupling with its ground state, Boltzmann resistivity and Eliashberg equations (9 atoms, 243 k-points, 9-point q-mesh, 4,608-point fine k- and q-mesh): 45 min on 16 vCPUs (AMD EPYC).", "Together these used 12 vCPU-hours."]}}